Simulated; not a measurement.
{"formula": "Cs3As", "space_group": "P6_3cm", "property": "an insulator's quasiparticle gap, as photoemission measures it", "method": {"name": "a repeat of G₀W₀, starting from the crystal as relaxed in r²SCAN+rVV10", "program": "VASP 6.6.1", "settings": {"start": "r²SCAN"}, "as_run": ["VASP couldn't repeat G₀W₀ from r²SCAN. Its runs for the basis gave no result. GW on this cell needed more memory than we give it."], "the_first_calculation_in_general": "One step of many-body perturbation theory corrects a starting functional's band edges for screened exchange and correlation. Excitons, phonons and spin–orbit coupling, which usually lower absorption edges, are left out. Started from r²SCAN it averaged 0.1 eV above 24 simple solids' measured gaps, and started from HSE06 0.3, scattering by 0.2. From r²SCAN, shallow filled d levels left gaps too narrow, by 1.4 eV in CuCl and 0.5 in ZnO, probably partly because our basis is incomplete. Our DFT code calculates the quasiparticle levels. Our own scripts extrapolate them in plane waves and k-points, interpolate the corrections onto the crystal's denser bands, and for heavy atoms may estimate spin–orbit coupling from its effect in r²SCAN."}, "values": {}, "structure": {"cell": {"a": 10.652, "c": 11.097}, "sites": [["Cs", "2a", 0, 0, 0], ["Cs", "4b", "1/3", "2/3", 0.1554], ["Cs", "6c", 0.29, 0, 0.2556], ["Cs", "6c", 0.3705, 0, 0.926], ["As", "6c", 0.3271, 0, 0.5894]], "relaxed_in": "r²SCAN+rVV10", "starting_structure": "a measured one from the Crystallography Open Database"}, "notes_on_the_results": {"notes": ["VASP couldn't repeat G₀W₀ from r²SCAN. Its runs for the basis gave no result. GW on this cell needed more memory than we give it.", "On its main run's k-points VASP gives 0.53 eV and our DFT code 0.43. VASP's figure is set aside, since the two codes' PAW files differ in so small a basis."]}, "run_times": {"this_calculation": ["VASP, G₀W₀@r²SCAN quasiparticle energies with their ground state (24 atoms, 1 k-point, 2,640 bands, 100 eV screening cutoff): 61 min on 60 vCPUs (AMD EPYC).", "VASP, G₀W₀@r²SCAN quasiparticle energies with their ground state, out of memory (24 atoms, 1 k-point, 165 eV screening cutoff): 3.2 min on 60 vCPUs (AMD EPYC).", "Together these used 64 vCPU-hours."]}}